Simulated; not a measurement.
{"formula": "AgScSeS", "space_group": "Cm", "property": "lattice thermal conductivity", "of": {"temperature_K": 300}, "method": {"name": "the phonons' Boltzmann equation with three-phonon, four-phonon and isotope scattering, and wave-like tunnelling between branches, on forces from r²SCAN", "program": "The DFT code, phono3py 4.13 and FourPhonon 1.3, with our own scripts for the force constants", "known_error": "In our tests near 300 K, some in PBEsol, crystals that were too anharmonic for this method or had imaginary modes came out at 0.3 to 4 times the measured value."}, "notes": ["The crystal is taken as perfectly ordered, and any mixing of its elements on one kind of site, as in a solid solution, would usually lower the conductivity, and greatly if their masses differ widely.", "Wavevectors q are in the reciprocal axes of the conventional cell.", "The remaining notes are on the crystal's structure and ground state.", "r²SCAN puts Cu's and Ag's filled d levels too high, so such a compound's gap is typically 0.6 to 1.1 eV too narrow, and can close."], "caution": "Some of these results are doubtful; see the notes after them.", "values": {"conductivity_W_per_m_K": null}, "structure": {"cell": {"a": 6.68, "b": 3.797, "c": 6.596, "beta": 95.66}, "sites": [["Ag", "2a", 0, 0, 0], ["Sc", "2a", 0.0707, 0, 0.5129], ["Se", "2a", 0.7131, 0, 0.2711], ["S", "2a", 0.4201, 0, 0.7208]], "relaxed_in": "r²SCAN", "starting_structure": "a calculated one from the Alexandria database"}, "ground_state": {"method": "r²SCAN", "program": "dft", "energy_above_hull_meV_per_atom": 29, "magnetic_order": "none"}, "notes_on_the_results": {"notes": ["The conductivity isn't settled, since at 300 K the calculated widths of its phonons are on average 9.5% of their frequencies, and we trust this perturbation theory only up to 8%. The fitted force constants give no imaginary phonon.", "The solution itself came to 0.99 W/(m K), as a mean over directions. That and the figures below may be far off, and count as no values. In our tests, crystals that were too anharmonic mostly came out at 0.4 to 0.9 times their measured conductivities, but CuI at 4 times. The force constants were fitted to the forces in 250 randomly displaced supercells, with Born charges found by perturbation theory with r²SCAN.", "By direction, the solution came to 1.16 W/(m K) along a, 1.17 along b and 0.63 along c.", "The heat capacity is 1.88 MJ/(m³ K). In displacements as large as classical thermal motion's, the cubic forces are 21% of the harmonic ones. The strongest bonds set that figure, which says little of a loosely held atom. Over all the modes, most of which carry little heat, the phonons' widths are on average 9.5% of their frequencies. Four-phonon collisions make 20% of the scattering of those that carry the heat.", "Half of the heat is carried by phonons below 67 cm⁻¹, and nine tenths below 257, in a spectrum that reaches 344. Half is carried by free paths of over 1.9 nm, in modes that hold 3.1% of the heat capacity. Half is carried by phonons that are faster than 2.0 km/s, and half by those that live longer than 0.84 ps. These medians follow whichever modes still carry the heat, so more scattering can raise them.", "By frequency, in steps of 50 cm⁻¹ from zero, the shares of the heat are 45, 13, 16, 8, 7 and 9%, with 2% above 300. By branch, counted from the lowest at each wavevector, the first 6 carry 9, 26, 15, 8, 8 and 7%, and the other 6 together 26%.", "These are the 8 modes with the largest shares of the heat on this mesh of 4,114 wavevectors, each with its number of equivalent wavevectors, its frequency, speed and lifetime, and their joint share: branch 2 at q = (0, 0, 1/11), ×2, 8 cm⁻¹, 1.7 km/s, 200 ps, 3.3%; branch 2 at q = (1/11, 0, 0), ×2, 11 cm⁻¹, 2.3 km/s, 96 ps, 2.8%; branch 3 at q = (0, 0, 1/11), ×2, 21 cm⁻¹, 4.5 km/s, 21 ps, 2.3%; branch 3 at q = (1/11, 0, 0), ×2, 20 cm⁻¹, 4.0 km/s, 24 ps, 2.1%; branch 3 at q = (0, 1/17, 0), ×2, 25 cm⁻¹, 4.6 km/s, 15 ps, 2.0%; branch 2 at q = (0, 1/17, 0), ×2, 12 cm⁻¹, 2.2 km/s, 49 ps, 1.5%; branch 2 at q = (1/11, 0, −1/11), ×2, 15 cm⁻¹, 2.2 km/s, 62 ps, 1.5%; branch 2 at q = (1/11, 1/17, 0), ×4, 18 cm⁻¹, 2.3 km/s, 26 ps, 1.4%. The modes nearest Γ also stand for the longer waves that the mesh misses, so their shares, and those of the lowest frequencies, depend on the mesh. The four-phonon rates are sampled at random, so the lifetime and share of a mode that is scattered mostly that way can be far off.", "It would be 23% higher without four-phonon scattering, the same with one isotope of each element, and 2% lower by relaxation times, which treat every collision as resisting the flow. Tunnelling between modes gives 20% of it, or 0.19 W/(m K), which is left out of the shares of the heat above. Our own correction for the longest sound waves, which phono3py's mesh samples poorly, gives 8% of the conductivity. In grains of 100 nm, whose walls scatter every phonon, it is 0.85 W/(m K), or 86% as much. That includes 0.19 W/(m K) of tunnelling, which was calculated again with the walls' scattering added to the modes' widths. Of the heat in those grains, tunnelling aside, half is carried below 102 cm⁻¹ and nine tenths below 263, and the lowest three branches carry 40%. With tunnelling, the conductivity within such a grain is 0.99 W/(m K) along a, 1.08 along b and 0.47 along c. Tunnelling isn't calculated again for the mean values without four-phonon scattering and with one isotope of each element, but is held at 0.19 W/(m K).", "By the fitted force constants, the lowest optical mode at Γ is 52 cm⁻¹, moving the atoms mostly along a, with 58% of its kinetic energy on Ag, 16% on Sc, 14% on Se and 12% on S; and the lowest mode of the waves that double the cell, at q = (0, 0, 1/2), is 12 cm⁻¹, moving the atoms mostly along b, with 42% of its kinetic energy on Se, 27% on Sc, 19% on S and 12% on Ag. Under 40 cm⁻¹ the fit can be off by tens of cm⁻¹, and can hide a weak instability. A mode can be low because its atoms are heavy, so these shares needn't show which atom is held most loosely.", "At 300 K its phonons are strongly damped. Heat then also shifts their frequencies, which is left out, and can change the value by a third or more.", "In its harmonic spectrum, by frozen waves, a mode at Γ or on the zone's boundary is too soft, beside the calculation's noise, to be sure of its frequency or that it's real."]}, "run_times": {"this_property": ["Drawing of randomly displaced supercells: 1 s on 4 vCPUs (Intel Xeon).", "r²SCAN single point, 234 runs: from 10 s (20 atoms, 12 k-points) to 41 s (32 atoms, 12 k-points) on 4 vCPUs (Intel Xeon), summing to 81 min.", "r²SCAN single point, 20 runs: from 9 s (28 atoms, 18 k-points) to 36 s (32 atoms, 36 k-points) on 16 vCPUs (Intel Xeon), summing to 5.7 min.", "r²SCAN DFPT permittivity and Born charges with their ground state (4 atoms, 160 k-points, 726-point k-mesh for the density and further k-points of its own for the field's response): 1.9 min on 4 vCPUs (Intel Xeon).", "phono3py and FourPhonon, phonon Boltzmann transport with three-phonon scattering and randomly sampled four-phonon processes, after a fit of force constants to given forces (4 atoms, 4,114 three-phonon q-points): 9.4 min on 16 vCPUs (Intel Xeon).", "Together these used 9.5 vCPU-hours."]}}